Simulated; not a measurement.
{"formula": "SrGeN2", "space_group": "C2/c", "property": "relaxed structure and formation energy", "method": {"name": "r²SCAN", "program": "dft", "known_error": "On compounds other than oxides and halides in our tests, it missed measured formation enthalpies by 0.06 eV per atom and volumes by 1.6% on average. Its competing phases and elements may have used any of our builds. Put on one zero, their energies agreed within 0.13 meV per atom in nine of ten, but about one magnetic run in fifty ended in another state."}, "notes": ["A learned potential took the relaxation's first steps, and DFT finished it. No distortion of lower symmetry was looked for, except any that an order of spins or orbitals brings, so the crystal may be unstable against one.", "The hull is built from a list of measured and predicted phases of these elements, in the same method. Most of those were relaxed by a learned potential and then loosely by DFT, which in a few left the potential's cell as it was.", "A label such as Sr1 counts that element's sites, in the structure's order.", "The formation energy is relative to fcc Sr (ferromagnetic in r²SCAN, unlike the real metal; the moments lower that metal by about 8 meV per Sr atom), diamond Ge and N₂ molecules.", "The gap in r²SCAN is typically 20 to 30% too narrow, by our tests."], "values": {"formation_energy_eV_per_atom": -0.735, "energy_above_hull_meV_per_atom": 0, "cohesive_energy_eV_per_atom": 4.55, "band_gap_eV": 2.87, "gap_is_direct": false, "least_direct_gap_eV": 2.9, "density_g_per_cm3": 5.53, "volume_Å3_per_atom": 14.12, "magnetic_order": "none", "dimensions_of_bonding": 3, "is_polar": false, "nearest_neighbours_Å": {"Ge–N": 1.87, "Sr–N": 2.56}, "neighbours": {"Sr1": "8 N (6 at 2.60 to 2.73 and 2 at 3.15 Å) and 3 Sr (1 at 3.10, 1 at 3.11 and 1 at 3.18 Å)", "Sr2": "8 N (6 at 2.56 to 2.75 and 2 at 3.14 to 3.15 Å), 2 Sr at 3.10 and 3.11 Å and 3 Ge (1 at 3.13, 1 at 3.15 and 1 at 3.16 Å)", "Ge1 and Ge2": "4 N at 1.87 to 1.90 Å [GeN₄ tetrahedron]", "N1, N2 and N5": "2 Ge at 1.87 to 1.88 Å (109° apart) and 4 Sr at 2.72 to 2.75 Å", "N3 and N4": "2 Ge at 1.88 to 1.90 Å (108 to 112° apart) and 4 Sr (2 at 2.56 to 2.66 and 2 at 3.14 to 3.15 Å)"}, "shortest_distances_of_other_pairs_Å": {"Ge–Ge": 3.06}, "lowest_mixture_of_other_formulas": [{"formula": "Sr5Ge2N6", "space_group": "C2/c", "share_of_atoms": 0.542, "formation_energy_eV_per_atom": -0.806, "structure_is_from": "the Materials Project"}, {"formula": "SrGe6N8", "space_group": "Imm2", "share_of_atoms": 0.417, "formation_energy_eV_per_atom": -0.326, "structure_is_by_analogy": true}, {"formula": "SrN2", "space_group": "I4/mmm", "share_of_atoms": 0.042, "formation_energy_eV_per_atom": -0.654, "structure_is_from": "the Materials Project"}], "energy_above_that_mixture_meV_per_atom": -135}, "structure": {"cell": {"a": 8.771, "b": 8.771, "c": 11.951, "beta": 100.59}, "sites": [["Sr", "8f", 0.0338, 0.1877, 0.3852], ["Sr", "8f", 0.2149, 0.4383, 0.1084], ["Ge", "8f", 0.1009, 0.1883, 0.6584], ["Ge", "8f", 0.1466, 0.4359, 0.8416], ["N", "4e", 0, 0.4404, 0.25], ["N", "4e", 0, 0.9353, 0.25], ["N", "8f", 0.0458, 0.3121, 0.9361], ["N", "8f", 0.2046, 0.0627, 0.5689], ["N", "8f", 0.2476, 0.3119, 0.7504]], "relaxed_in": "r²SCAN", "before_relaxation": {"source": "a calculated one from the Alexandria database", "space_group": "C2/c", "cell": {"a": 8.862, "b": 8.863, "c": 12.038, "beta": 100.67}, "sites": [["Sr", "8f", 0.0332, 0.1873, 0.3858], ["Sr", "8f", 0.2142, 0.439, 0.1081], ["Ge", "8f", 0.101, 0.1882, 0.6586], ["Ge", "8f", 0.1467, 0.4358, 0.8415], ["N", "4e", 0, 0.4397, 0.25], ["N", "4e", 0, 0.9361, 0.25], ["N", "8f", 0.0456, 0.3124, 0.9367], ["N", "8f", 0.2041, 0.0624, 0.5682], ["N", "8f", 0.2484, 0.3117, 0.7506]]}}, "notes_on_the_results": {"notes": ["Through its 8 N, Sr1 shares faces with 3 Sr, edges with 6 Sr and 5 Ge, and corners with 2 Sr and 6 Ge. Through its 8 N, Sr2 shares faces with 2 Sr, edges with 6 Sr and 7 Ge, and corners with 6 Sr and 2 Ge. Through its 4 N, each Ge shares edges with 6 Sr, and corners with 4 Sr and 4 Ge (Ge–N–Ge 108 to 112°).", "Learned potentials relaxed some other structures of this formula and put them higher, and DFT didn't calculate them, so one may still be lower. The nearest are in space groups I-42d, P2_1/c and Pbca, and are estimated to lie about 30, 30 and 35 meV per atom higher.", "The relaxed crystal is itself among the listed phases, one from Alexandria.", "No moments survive from a start with parallel spins.", "The band gap is indirect, from a point near k = (0.33, 0.33, 0) to Γ. The least direct gap lies at Γ. Here k is in the reciprocal axes of the conventional cell."]}, "run_times": {"relaxation_and_ground_state": ["The learned potential PET-MAD, first guess at the structure, which DFT may not use (32 atoms): 16 s on 4 vCPUs (AMD EPYC).", "r²SCAN single point, 2 runs (32 atoms): 13 s (24 k-points, spin-polarised) and 18 s (100 k-points) on 16 vCPUs (AMD EPYC).", "r²SCAN relaxation (32 atoms, 24 k-points, 5 steps): 13 s on 16 vCPUs (AMD EPYC).", "r²SCAN single point with band energies, 2 runs (32 atoms, 24 k-points): 11 s (bands at 20 k-points) and 20 s (bands at 52 k-points) on 16 vCPUs (AMD EPYC).", "Together these used 21 vCPU-minutes."]}}